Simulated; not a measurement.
{"material": "amorphous SiO₂/largely crystalline HfO₂ with an oxide layer of 75% Ba and 25% Y", "family": "dipole layers between amorphous silica and largely crystalline hafnia", "design": {"dopant": "Ba", "codopant": "Y", "share": 25}, "added_cations_1e14_per_cm2": {"Ba": 5.44, "Y": 1.81}, "method": "Learned potentials made this structure. NEP89 quenched the two films, and PET-MAD relaxed them, and then, with every mass set to 25 u, melted the middle of the stack at 5000 K, held it at 3200 K for 4.5 ps, cooled it to 1400 K in 9 ps and then to 100 K, and relaxed it. r²SCAN at 500 eV (PAW, Γ point, dipole correction) then relaxed it for up to 12 steps, towards 0.12 eV/Å. Atoms tagged 0 stayed where the potentials put them, and those tagged 2 moved as one body. The undoped stacks' and crystalline oxides' values were calculated beforehand in the DFT code, with the same PAW files. A threshold shift is the vacuum step of a blank, which is the same stack with a layer of HfO₂, less this stack's.", "check_against_measurements": "This method missed its check: for six elements, differences between mean shifts were 0.32 V off, where 0.25 was allowed and predicting no change gives 0.44. That supports a large change's direction, and not its size. The other quantities are unchecked. No measured shift was compared for Ba. Measured with Y alone, in other stacks: −0.14 V for 0.1 nm of its oxide, and −0.22 V for 0.7 nm (Zheng et al., IEEE Transactions on Electron Devices, 2022).", "limits": "There is no silicon channel, gate metal or fixed charge, and the layer was put at the interface by hand. The potentials have no explicit long-range electrostatics. PET-MAD's energies favour large dipoles more than r²SCAN's do, so it probably exaggerates differences between layers. The slab's free faces can set its gap. The melt's height is fixed by an assumed volume for each oxide, which the added thickness mostly repeats.", "note": "This is one small glass. Its step scatters from glass to glass by 0.6 to 1.2 V, depending on the layer, so only the mean of many is a prediction. A state's shares are as the DFT code divides it among the atoms, and another division would give other shares.", "zero_of_the_shifts": "The blank only adds HfO₂ to HfO₂, which should shift nothing, yet its vacuum step lies 0.26 ± 0.05 V from that of the stack with no layer, for an unknown cause. So the zero of these shifts is unsure by about that much, and those from the blank were mostly more negative than the measured ones.", "threshold_shift_of_all_cells_V": {"mean": -1.22, "standard_error": 0.086, "cells": 128, "mean_from_the_stack_with_no_layer": -0.955}, "r2SCAN": {"vacuum_step_hafnia_less_silica_eV": -1.043, "slab_gap_eV": 3.607, "highest_filled_state_shares": {"Si": 0.0, "O": 0.88, "Hf": 0.01, "Y": 0.02, "Ba": 0.09}, "lowest_empty_state_shares": {"Si": 0.03, "O": 0.55, "Hf": 0.06, "Y": 0.05, "Ba": 0.31}, "threshold_shift_V": -0.558, "largest_force_left_eV_per_angstrom": 0.11, "dopants": {"Ba": {"effective_coordination_number": 4.42, "oxygen_bond_angstrom": 2.639, "share_of_its_oxygens_on_Si": 0.38, "share_of_its_oxygens_on_Hf": 0.52}, "Y": {"effective_coordination_number": 5.25, "oxygen_bond_angstrom": 2.294, "share_of_its_oxygens_on_Si": 0.0, "share_of_its_oxygens_on_Hf": 0.83}}, "Si_O_Si_bridges": 46, "oxygens_on_one_Si": 4, "O_O_bonds": 0}, "structure_from_the_learned_potentials": {"cell_angstrom": [10.5, 10.5, 29.0], "elements": "Si Si Si Si O Si O O O O O O O O Si O Si O O O O Si Si O Si O Si Si O Si O Si O O Si O O Si Si O Si O O O Si O Si O O O O O O O O Si O O O Si O O O O O O Si O O O Si O O O O Hf Hf Hf O O Hf O Hf O Hf O O Hf O O Hf Hf O O Hf Hf O O Hf Hf O O O O Hf O O Hf O Hf O O Hf O O O O O O O Hf O O O O Hf Hf O O O O O Hf Hf O O O O O O O O Hf Hf O O Y O O Ba O Ba O Ba O Y Ba O Ba O Ba", "tags": "10110101010010101001100110010000001010010001110011011111001011010101111012222222211112211112212111111122111221212121221211121121221112221212222211111111111111111", "positions_angstrom": [[3.695, 0.196, 11.331], [0.029, 0.477, 5.991], [5.927, 1.911, 11.677], [1.343, 1.177, 9.635], [0.359, 4.674, 5.352], [9.546, 2.691, 10.696], [9.82, 3.483, 7.374], [9.225, 1.289, 11.428], [0.684, 6.24, 7.562], [6.831, 0.518, 11.408], [0.181, 1.954, 5.34], [3.672, 9.9, 7.643], [10.064, 7.846, 9.649], [10.15, 7.222, 5.363], [4.641, 3.837, 9.343], [7.643, 7.976, 5.441], [10.223, 6.461, 8.895], [6.54, 6.491, 7.239], [8.519, 3.264, 5.071], [4.57, 10.284, 10.029], [1.03, 8.342, 11.912], [5.299, 6.483, 8.251], [2.772, 0.63, 7.042], [4.092, 4.578, 12.696], [8.317, 0.014, 10.965], [7.267, 3.893, 7.293], [9.726, 9.904, 8.512], [3.051, 5.054, 11.613], [4.418, 3.445, 7.742], [9.18, 8.419, 5.868], [9.658, 9.838, 5.192], [4.358, 3.107, 6.172], [4.987, 6.878, 5.16], [2.139, 1.494, 8.27], [0.08, 5.222, 11.524], [1.559, 10.446, 6.2], [3.344, 9.291, 12.111], [0.732, 6.16, 5.932], [6.57, 6.749, 5.651], [5.148, 7.952, 8.936], [3.713, 6.039, 5.823], [9.44, 8.628, 7.487], [3.912, 6.239, 7.427], [5.474, 2.753, 10.283], [4.041, 9.136, 9.006], [3.13, 6.692, 11.421], [8.556, 4.02, 8.248], [9.779, 0.637, 7.436], [4.551, 1.182, 12.281], [9.692, 6.454, 12.149], [2.232, 6.563, 5.43], [0.475, 2.487, 9.988], [5.502, 5.274, 9.345], [9.89, 8.332, 13.927], [8.415, 3.132, 9.609], [9.974, 8.091, 12.342], [7.074, 5.351, 5.0], [8.817, 5.601, 8.571], [9.619, 3.918, 11.771], [9.993, 3.36, 5.763], [0.465, 5.446, 9.997], [2.346, 0.954, 10.895], [3.708, 4.437, 5.475], [0.5, 10.311, 9.467], [3.584, 1.677, 6.083], [1.508, 4.855, 12.252], [7.146, 3.866, 5.669], [3.285, 4.261, 10.168], [2.68, 8.542, 9.684], [8.382, 10.212, 9.398], [2.479, 8.15, 11.241], [5.812, 2.971, 5.438], [7.687, 2.883, 20.154], [0.709, 6.651, 23.947], [7.712, 6.65, 23.94], [4.212, 0.032, 22.469], [5.961, 2.696, 23.57], [7.711, 0.034, 22.471], [5.961, 4.167, 22.177], [9.463, 6.695, 21.984], [9.46, 2.696, 23.576], [2.953, 2.975, 18.769], [4.238, 9.336, 18.329], [4.418, 4.484, 16.28], [0.695, 9.382, 18.617], [5.962, 6.694, 21.984], [9.462, 4.167, 22.186], [4.207, 4.442, 18.229], [5.828, 5.808, 18.3], [0.752, 5.463, 20.347], [7.743, 9.708, 17.828], [7.712, 5.282, 22.467], [7.707, 3.844, 23.997], [0.799, 3.401, 16.636], [0.712, 5.284, 22.472], [7.732, 4.344, 18.522], [2.483, 0.154, 18.315], [4.106, 8.081, 19.979], [0.785, 4.105, 18.444], [2.376, 1.425, 19.859], [9.159, 2.909, 18.13], [4.553, 8.509, 16.595], [2.458, 1.447, 21.987], [2.46, 9.42, 22.186], [9.341, 1.691, 19.856], [0.717, 0.202, 20.338], [4.265, 0.587, 20.293], [0.709, 0.034, 22.473], [5.963, 1.444, 21.987], [5.813, 6.937, 19.927], [2.457, 6.698, 21.989], [5.856, 3.147, 18.476], [4.211, 5.282, 22.468], [2.348, 5.472, 18.237], [4.213, 6.649, 23.942], [2.335, 8.17, 18.223], [9.46, 9.418, 22.181], [4.212, 3.841, 23.995], [5.907, 0.359, 18.1], [5.962, 9.416, 22.18], [6.102, 1.518, 19.79], [7.683, 0.29, 20.245], [7.714, 5.811, 20.204], [0.711, 1.401, 23.947], [6.346, 8.519, 18.906], [9.635, 6.77, 19.9], [2.461, 2.696, 23.573], [9.539, 0.33, 18.381], [7.71, 9.092, 23.997], [0.708, 9.094, 23.998], [9.238, 8.264, 18.616], [7.51, 4.813, 16.57], [2.427, 6.842, 19.79], [2.46, 7.946, 23.574], [4.212, 9.091, 23.996], [0.711, 3.844, 24.0], [9.644, 5.447, 18.355], [7.711, 1.401, 23.946], [4.176, 5.501, 20.278], [4.21, 1.399, 23.941], [2.461, 4.168, 22.183], [9.46, 1.447, 21.99], [5.962, 7.944, 23.57], [9.46, 7.945, 23.57], [6.594, 2.802, 12.803], [8.044, 0.534, 16.138], [5.898, 6.68, 16.156], [1.223, 1.174, 14.874], [6.539, 6.9, 14.148], [2.364, 3.398, 14.645], [0.65, 2.682, 19.864], [7.305, 9.36, 14.166], [0.325, 9.498, 16.639], [6.605, 5.357, 12.239], [0.748, 7.979, 20.165], [10.19, 1.261, 16.401], [9.575, 6.89, 16.097], [7.524, 8.274, 16.451], [2.021, 9.424, 14.86], [8.792, 9.168, 11.796], [6.415, 2.694, 15.71]]}, "structure_after_r2SCAN": {"cell_angstrom": [10.5, 10.5, 29.0], "elements": "Si Si Si Si O Si O O O O O O O O Si O Si O O O O Si Si O Si O Si Si O Si O Si O O Si O O Si Si O Si O O O Si O Si O O O O O O O O Si O O O Si O O O O O O Si O O O Si O O O O Hf Hf Hf O O Hf O Hf O Hf O O Hf O O Hf Hf O O Hf Hf O O Hf Hf O O O O Hf O O Hf O Hf O O Hf O O O O O O O Hf O O O O Hf Hf O O O O O Hf Hf O O O O O O O O Hf Hf O O Y O O Ba O Ba O Ba O Y Ba O Ba O Ba", "tags": "10110101010010101001100110010000001010010001110011011111001011010101111012222222211112211112212111111122111221212121221211121121221112221212222211111111111111111", "positions_angstrom": [[3.684, 0.186, 11.323], [0.029, 0.477, 5.991], [5.912, 1.905, 11.617], [1.338, 1.162, 9.629], [0.359, 4.674, 5.352], [9.539, 2.667, 10.696], [9.82, 3.483, 7.374], [9.196, 1.262, 11.402], [0.684, 6.24, 7.562], [6.793, 0.514, 11.317], [0.181, 1.954, 5.34], [3.672, 9.9, 7.643], [10.035, 7.805, 9.674], [10.15, 7.222, 5.363], [4.621, 3.842, 9.326], [7.643, 7.976, 5.441], [10.229, 6.432, 8.899], [6.54, 6.491, 7.239], [8.519, 3.264, 5.071], [4.559, 10.282, 10.02], [1.028, 8.293, 11.826], [5.299, 6.483, 8.251], [2.772, 0.63, 7.042], [4.137, 4.547, 12.607], [8.279, 0.01, 10.896], [7.267, 3.893, 7.293], [9.726, 9.904, 8.512], [3.073, 5.052, 11.568], [4.418, 3.445, 7.742], [9.18, 8.419, 5.868], [9.658, 9.838, 5.192], [4.358, 3.107, 6.172], [4.987, 6.878, 5.16], [2.139, 1.494, 8.27], [0.099, 5.187, 11.51], [1.559, 10.446, 6.2], [3.339, 9.274, 12.083], [0.732, 6.16, 5.932], [6.57, 6.749, 5.651], [5.165, 7.959, 8.925], [3.713, 6.039, 5.823], [9.44, 8.628, 7.487], [3.912, 6.239, 7.427], [5.446, 2.742, 10.238], [4.047, 9.132, 8.997], [3.159, 6.684, 11.382], [8.556, 4.02, 8.248], [9.779, 0.637, 7.436], [4.551, 1.178, 12.258], [9.689, 6.413, 12.097], [2.232, 6.563, 5.43], [0.456, 2.462, 9.969], [5.496, 5.274, 9.34], [9.842, 8.374, 13.748], [8.413, 3.146, 9.616], [9.942, 8.076, 12.18], [7.074, 5.351, 5.0], [8.817, 5.601, 8.571], [9.657, 3.873, 11.785], [9.993, 3.36, 5.763], [0.465, 5.401, 9.974], [2.336, 0.948, 10.889], [3.708, 4.437, 5.475], [0.498, 10.288, 9.465], [3.584, 1.677, 6.083], [1.537, 4.859, 12.224], [7.146, 3.866, 5.669], [3.253, 4.264, 10.116], [2.684, 8.529, 9.648], [8.357, 10.242, 9.327], [2.489, 8.131, 11.204], [5.812, 2.971, 5.438], [7.536, 2.985, 19.826], [0.568, 6.76, 23.594], [7.572, 6.76, 23.587], [4.072, 0.141, 22.116], [5.821, 2.806, 23.217], [7.571, 0.143, 22.118], [5.821, 4.276, 21.824], [9.323, 6.805, 21.631], [9.32, 2.805, 23.223], [2.806, 3.066, 18.395], [4.105, 9.444, 18.006], [4.301, 4.664, 15.988], [0.528, 9.466, 18.299], [5.822, 6.804, 21.631], [9.322, 4.277, 21.833], [4.064, 4.558, 17.93], [5.709, 5.916, 17.979], [0.614, 5.551, 19.995], [7.613, 9.776, 17.518], [7.572, 5.391, 22.114], [7.567, 3.953, 23.644], [0.633, 3.473, 16.282], [0.571, 5.393, 22.119], [7.577, 4.442, 18.205], [2.326, 0.262, 17.942], [3.945, 8.168, 19.633], [0.645, 4.192, 18.084], [2.233, 1.519, 19.495], [8.98, 2.998, 17.788], [4.41, 8.613, 16.269], [2.318, 1.557, 21.634], [2.32, 9.529, 21.833], [9.196, 1.796, 19.501], [0.587, 0.301, 19.993], [4.122, 0.666, 19.927], [0.569, 0.143, 22.12], [5.823, 1.554, 21.634], [5.667, 7.054, 19.589], [2.317, 6.808, 21.636], [5.689, 3.252, 18.167], [4.071, 5.392, 22.115], [2.194, 5.57, 17.882], [4.073, 6.758, 23.589], [2.19, 8.274, 17.869], [9.32, 9.528, 21.828], [4.072, 3.951, 23.642], [5.77, 0.495, 17.722], [5.822, 9.526, 21.827], [5.957, 1.608, 19.444], [7.541, 0.39, 19.881], [7.57, 5.912, 19.871], [0.57, 1.511, 23.594], [6.158, 8.674, 18.611], [9.487, 6.851, 19.564], [2.321, 2.805, 23.22], [9.417, 0.433, 18.048], [7.57, 9.202, 23.644], [0.568, 9.203, 23.645], [9.053, 8.374, 18.354], [7.358, 4.875, 16.246], [2.272, 6.94, 19.435], [2.32, 8.056, 23.221], [4.072, 9.2, 23.643], [0.571, 3.954, 23.647], [9.496, 5.53, 18.02], [7.571, 1.511, 23.593], [4.033, 5.6, 19.922], [4.07, 1.509, 23.588], [2.321, 4.278, 21.83], [9.32, 1.556, 21.637], [5.821, 8.054, 23.217], [9.32, 8.055, 23.217], [6.623, 2.784, 12.718], [7.916, 0.564, 15.824], [5.704, 6.692, 15.827], [1.188, 1.134, 14.634], [6.49, 6.935, 13.877], [2.385, 3.303, 14.48], [0.51, 2.771, 19.494], [7.193, 9.391, 13.933], [0.102, 9.526, 16.346], [6.669, 5.33, 12.095], [0.605, 8.063, 19.823], [10.08, 1.283, 16.034], [9.332, 6.847, 15.742], [7.346, 8.31, 16.201], [1.93, 9.326, 14.771], [8.737, 9.134, 11.647], [6.299, 2.653, 15.518]]}, "run_times": ["melt and quench of 2 cells with the learned potential PET-MAD, 64 runs (161 atoms): 1,936 to 6,638 s each on 4 vCPUs (AMD EPYC, Intel Xeon).", "r²SCAN relaxation, 128 runs (161 atoms): 107 to 960 s each on 16 vCPUs (AMD EPYC, Intel Xeon).", "HSE06 single point, 4 runs (161 atoms): 423 to 945 s each on 16 vCPUs (AMD EPYC, Intel Xeon)."]}